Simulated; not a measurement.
{"formula": "Zr3N4", "space_group": "I-43d", "property": "point defect", "of": {"defect": "N vacancy"}, "method": {"name": "HSE06 supercell at one k-point, with the atoms held where r²SCAN left them after a search in PBEsol, and corrected for its size", "program": "VASP 6.6.1, with our DFT code for the band gap and the permittivities, and pydefect 0.10.1 for the correction", "known_error": "Seven anion vacancies' levels were 0.5 eV from measured ones on average."}, "notes": ["Charges from +3 to +1 were calculated, in a supercell of 56 atoms whose images lie 9.6 Å apart. There, at one mean-value k-point, away from Γ, VASP relaxed five defect structures with PBEsol, and then, with r²SCAN, the best at each charge that the defect held. A relaxation stops, often at its first step in the second functional, once it is predicted to gain under 4 meV more in the first or 8 meV in the second, and that gain is counted. One that runs out of steps may have up to 50 meV left. The size correction (after Kumagai and Oba) uses a static permittivity of 44.", "The remaining notes are on the crystal's structure and ground state.", "The measured crystal that matches it was made under high pressure, and may be only metastable at normal pressure.", "A real form can lie above another if it is made at high pressure or temperature. DFT can also misrank two forms, as r²SCAN puts rutile above anatase, and hcp Co above bcc."], "caution": "Some of these results are doubtful; see the notes after them.", "values": {"host_band_gap_eV": 1.56, "stable_charges": [3, 2, 1, 0], "further_charges_may_be_stable": true, "transition_levels": [{"charges": "+3/+2", "above_valence_band_eV": 0.65, "below_conduction_band_eV": 0.92}, {"charges": "+2/+1", "above_valence_band_eV": 0.88, "below_conduction_band_eV": 0.68}, {"charges": "+1/0", "above_valence_band_eV": 1.56, "below_conduction_band_eV": 0.0, "kind": "shallow donor"}]}, "structure": {"cell": {"a": 6.776}, "sites": [["Zr", "12a", 0.375, 0, 0.25], ["N", "16c", 0.0647, 0.0647, 0.0647]], "relaxed_in": "r²SCAN", "starting_structure": "a measured one from the Crystallography Open Database"}, "ground_state": {"method": "r²SCAN", "program": "our DFT code", "energy_above_hull_meV_per_atom": 61, "magnetic_order": "none"}, "notes_on_the_results": {"notes": ["VASP then ran HSE06 on three of the defect's structures and on the perfect cell, with the atoms held. Those are the states that were stable in r²SCAN or might become so, and the hybrid hasn't tested any other charge. The valence-band top is the perfect cell's highest level, moved by r²SCAN's step from its k-point to the true top, and the gap of 1.6 eV is HSE06's by our DFT code.", "As the Fermi level rises through the gap, the defect's charge goes from +3 to +2, then +1, then 0. (+3/+2) lies 0.65 eV above the valence-band top and 0.92 eV below the conduction-band bottom. (+2/+1) lies 0.88 eV above the valence-band top and 0.68 eV below the conduction-band bottom. (+1/0) is shallow: no supercell had that charge, and a hydrogen-like model with a calculated band mass of 0.43 free-electron masses binds it by under 0.01 eV. No negative state was found to be stable in the gap.", "Counting from the valence-band top, the study from r²SCAN's energies, in the same gap, has (+3/+2) at 0.66 eV; (+2/+1) at 0.94 eV; (+1/0) shallow, under 0.01 eV from the conduction-band bottom by a hydrogen-like model.", "At a charge of +3, its 6 nearest Zr (at first 2.22 to 2.49 Å away) move about 0.1 Å outwards, and its 3 nearest N (at first 2.66 Å away) move about 0.3 Å inwards. At a charge of +2, with one unpaired electron and 55% of the atoms' spin on three Zr, its 6 nearest Zr (at first 2.22 to 2.49 Å away) move about 0.1 Å outwards, and its 3 nearest N (at first 2.66 Å away) move about 0.15 Å inwards. At a charge of +1, its 6 nearest Zr (at first 2.22 to 2.49 Å away) move about 0.05 Å outwards, and its 3 nearest N (at first 2.66 Å away) move about 0.1 Å inwards.", "No run was made at a charge of 0, so a deeper state there isn't ruled out. No run was made at a negative charge, since the search stops where PBEsol shows no level of the defect's own for more electrons, so such a state isn't ruled out. No search was made for a distortion that traps its electron on the host's atoms, and one so light is taken to stay free.", "A shallow level's depth isn't the hybrid's own, since the model takes its mass and permittivity from the study in r²SCAN. The charge +2 is stable by only 0.11 eV, which is within this method's error, so it may not be stable at all.", "The remaining notes are on the crystal's structure and ground state.", "The crystal lies 61 meV per atom above another structure of this formula, one from the Materials Project in space group Pnma.", "At its size, the gap in r²SCAN is typically 20 to 40% too narrow, by our tests, and can be under half the real one."]}, "run_times": {"this_property": ["Our DFT code, r²SCAN single point (14 atoms, 4×4×4 k-mesh): 8 s on 4 vCPUs (AMD EPYC).", "Our DFT code, HSE06 single point with band energies (14 atoms, 5×5×5 k-mesh, bands at 1 k-point): 42 s on 16 vCPUs (AMD EPYC).", "Our DFT code, r²SCAN single point with band energies (14 atoms, 5×5×5 k-mesh, bands at 4 k-points): 7 s on 4 vCPUs (AMD EPYC).", "Our DFT code, r²SCAN DFPT Γ-point phonons, permittivity and Born charges with their ground state (14 atoms, 6×6×6 k-mesh, further k-points of its own for the field's response): 42 s on 16 vCPUs (AMD EPYC).", "pydefect, finite-size charge corrections, 11 runs: 2 to 3 s each on 4 vCPUs, summing to 25 s.", "Its runs, timed or not, include those on the perfect crystal, and the semilocal search for the defect's structures."]}}